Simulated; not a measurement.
{"property": "core-level binding energies and their shifts (XPS)", "surface": "hydroxylated monoclinic HfO₂(-111), with 2.3 terminal OH and 2.3 bridging OH per nm²", "species": "MeSO3H (methanesulfonic acid), after a reaction on the surface. It is split into CH3O3S (bonded to the surface's Hf) and H (bonded to the surface's O). Within the adsorbate 1 O–H bond opened. Within the slab 1 O–H bond opened and 1 O–H bond formed.", "structure_from": "r²SCAN+rVV10 in our DFT code relaxed it, after a search with a learned potential. That search was for the whole adsorbate and met this product on the way, so other products may lie lower, and the barrier to it wasn't calculated. In that functional it lies at -2.64 eV from the clean slab and the free adsorbate.", "series": ["Core levels of the products of the adsorption of MeSO3H on hydroxylated crystalline oxides, changing the oxide", "Core levels of the products of the adsorption of MeSO3H on the metals, nitrides and oxides that meet in selective deposition, changing the surface"], "slab": "The slab was cut from the bulk crystal, with 3 trilayers, of which the lowest is held. Water was split on it, at places that were sought with the learned potential PET-MAD and ranked in r²SCAN+rVV10. Its back has the same ending, which is held too. Here its cell has 16 H, 81 O, 36 Hf, C and S in all, on 1.31 nm², which makes 0.76 of the added species per nm². A terminal OH can lean over to bridge two Hf at almost no change of energy, so an adsorbate can move it. On the like face of ZrO₂ every OH is bridging.", "definition": "A binding energy is the energy that takes one electron out of that atom's core shell, with the other electrons relaxed and the nuclei held, as in the main line of an X-ray photoelectron spectrum (XPS). It counts from the clean face's vacuum level, with the substrate's own lines held where they are on the clean face, as spectra are aligned in practice. A measured spectrum counts from the sample's Fermi level, and so lies several eV lower, so it's the distances between the lines here, the substrate's included, that compare with one. A shift is this line less the other, so that a positive one is a higher binding energy. Its initial-state part is the change in the depth of the shell's Kohn–Sham level without a hole, and its final-state part is the rest, which is negative where the hole is better screened. Satellites, multiplets and vibrations are left out.", "method": "Plane-wave PAW DFT in VASP 6.6.1, in r²SCAN, HSE06 and PBEsol, all on that one structure, with a cutoff of 450 eV, real-space projectors, Gaussian smearing of 0.05 eV, the Γ point, and the Coulomb kernel cut off across the vacuum. The PAW files are H, O, Hf_sv_GW, C and S_GW. Each energy is the difference of two self-consistent total energies, with and without the hole (ΔSCF). The hole is spherical and has no spin, and the rest of the core is frozen. The runs have no spin. The electron leaves the slab. Our own classical correction turns the thin slab, with a hole in every cell, into a thick solid with one hole. It treats the hole as a charge in a layered dielectric (after Komsa and Pasquarello, Phys. Rev. Lett. 110, 095505, 2013), whose permittivity is the slab's own answer to a field in r²SCAN. With a hole the bands' fillings are held, with few or no empty bands, so VASP's warnings of too few bands and of their order are expected. The energy is minimised until a step gains under 3 meV, or for at most 16 steps (twice, if those still gain over 30), in PBEsol from the ground state's orbitals, and then in each other functional from the last one's. That aims at the state which grows out of the ground state, though where the hole pulls an empty level down, electrons can drift into it. Charges are Bader's, from critic2, and count the hole's own. They're only a rough guide to a shift, since a hole makes its atom's basin swell, and the border between two atoms of one element moves easily. So a species' gain of Bader electrons overstates what the hole draws from the slab, most of all where its atom is bonded to the surface. A bond here is a distance within about 0.4 Å of the sum of two covalent radii.", "scale": "The calculation gives only differences, so each functional is made to match one measured line of each element, which no shift depends on: O 1s at 539.9 eV in H2O gas (as given by Ozaki et al., 2016); S 2p3/2 at 170.2 eV in H2S gas (as given by Jolly, 1980); C 1s at 290.84 eV in CH4 gas (as given by Wang and Chong, 2025); Hf 4f7/2 at 14.2 eV from the Fermi level in hafnium (as given by the X-Ray Data Booklet), with HSE06 made to match r²SCAN on HfCl4 gas instead. ", "known_errors": "Our lab check was on OH, water and small molecules on oxides, half of them on TiO₂. r²SCAN missed 14 measured shifts between two lines of one element in one sample by 0.30 eV on average, or 11% of their mean size (HSE06 by 0.31 eV and PBEsol by 0.29 eV), and by 1.1 at most, and had the right sign in 14 of the 14 of 0.2 eV or more. It missed 4 distances between lines of unlike elements by 0.34 eV on average, or 0.16% (HSE06 by 0.26 eV and PBEsol by 0.53 eV), and by 0.5 at most. That met our own marks. It had no case like this one, with such a species on this sort of substrate, so these values' errors may be larger. A transition metal's own line in a compound is less sure: r²SCAN missed 6 measured shifts of Ti, Cr, Fe and Co between gases by 0.45 eV on average, or 18% (HSE06 by 0.30 eV). The scale of Hf is set in a metallic crystal, and carries over to other materials less well. On such scales r²SCAN's binding energies of gases were off from measurements by -0.1 to +0.1 eV for Sn, -1.2 to -0.3 eV for Ti, -1.1 to -0.3 eV for Cr, +0.3 to +0.4 eV for Fe and +0.2 to +0.9 eV for Co (at most 0.3%), and no other element was tested. A distance between such a line and another element's has that error too, and shifts between like compounds should be surer. On the molecules by which we chose the PAW files, r²SCAN's shifts differed on average from those of all-electron PySCF, whose whole core relaxes, by 0.03 eV for O (2%; 8 molecules; 0.05 eV in the final-state part alone), 0.29 eV for S (6%; 6 molecules; 0.05 eV in the final-state part alone), 0.05 eV for C (1%; 10 molecules; 0.03 eV in the final-state part alone) and 0.04 eV for Hf (2%; 3 molecules; 0.25 eV in the final-state part alone). In tests on a few insulators and semiconductors, a line moved by 0.03 eV on average and 0.16 at most with the holes twice as far apart, at the same coverage (21 holes, in PBEsol); by 0.03 eV on average and 0.10 at most with a thicker slab (9 holes, in PBEsol); by 0.01 eV on average and 0.08 at most with a finer k-mesh (15 holes, in PBEsol); by 0.03 eV on average and 0.13 at most with a cutoff of 600 eV and exact projectors (9 holes, in r²SCAN). Between our thin slabs of one compound, the distance of the substrate's own lines from each other varies by up to about 0.4 eV (0.7 in SrTiO₃). No shift of a surface species from a free molecule was checked against measurements, and such a one also has the error of the face's vacuum level. The lines are for this coverage, and include the field of the species in the other cells. In three PBEsol tests outside metals, a quarter of the coverage moved a line by 0.14 to 0.37 eV, or 14 to 27% of the species' change to the vacuum level. A line also depends on its structure: bonds 0.02 Å shorter moved one molecule's Hf 4f by 0.22 eV.", "substrate": {"about": "Its own lines are of a hole on one atom near the clean slab's middle, which is only 5 Å under its outermost atoms, moved by their initial-state shifts to the mean of that element's atoms there.", "binding_energy_eV": {"Hf 4f7/2": {"r²SCAN": 21.33, "HSE06": 21.31, "PBEsol": 20.97}, "O 1s": {"r²SCAN": 535.2, "HSE06": 535.2, "PBEsol": 535.35}}, "standard_deviation_of_those_atoms'_levels_in_r²SCAN_eV": {"Hf": 0.05, "O": 0.21}, "electronic_permittivity_in_the_slab's_middle_in_r²SCAN": 4.5, "change_of_the_vacuum_level_from_the_clean_face's_in_r²SCAN_eV": -0.35}, "lines": [{"line": "O 1s", "atom": "O1", "which_is": "O in CH3O3S, bonded to S, and to Hf of the surface", "atoms_like_it_with_itself": 2, "bond_lengths_ang": {"S": [1.49], "surface Hf": [2.24]}, "height_over_the_clean_face's_outermost_heavy_atom_ang": 0.6, "binding_energy_eV": {"r²SCAN": 537.02, "HSE06": 537.01, "PBEsol": 537.03}, "shifts": [{"from": "the substrate's own line", "eV": {"r²SCAN": 1.81, "HSE06": 1.81, "PBEsol": 1.68}, "initial-state_part_in_r²SCAN_eV": 0.71, "final-state_part_in_r²SCAN_eV": 1.1}, {"from": "free MeSO3H's O bonded to S", "eV": {"r²SCAN": -1.42, "HSE06": -1.44, "PBEsol": -1.49}, "initial-state_part_in_r²SCAN_eV": 0.25, "final-state_part_in_r²SCAN_eV": -1.67}], "in_r²SCAN": {"bader_charge_without_and_with_the_hole_e": [-1.36, -0.78], "species'_gain_of_bader_electrons_with_the_hole": 0.17, "correction_for_the_hole's_images_already_included_eV": 2.66}}, {"line": "S 2p3/2", "atom": "S2", "which_is": "S in CH3O3S, bonded to 3 O and C", "atoms_like_it_with_itself": 1, "bond_lengths_ang": {"O": [1.44, 1.49, 1.5], "C": [1.76]}, "height_over_the_clean_face's_outermost_heavy_atom_ang": 1.2, "binding_energy_eV": {"r²SCAN": 173.4, "HSE06": 173.6, "PBEsol": 173.04}, "shifts": [{"from": "free MeSO3H's S bonded to 3 O and C", "eV": {"r²SCAN": -1.47, "HSE06": -1.48, "PBEsol": -1.51}, "initial-state_part_in_r²SCAN_eV": -0.01, "final-state_part_in_r²SCAN_eV": -1.46}], "in_r²SCAN": {"bader_charge_without_and_with_the_hole_e": [3.2, 2.35], "species'_gain_of_bader_electrons_with_the_hole": 0.16, "correction_for_the_hole's_images_already_included_eV": 2.73}}, {"line": "C 1s", "atom": "C3", "which_is": "C in CH3O3S, bonded to 3 H and S", "atoms_like_it_with_itself": 1, "bond_lengths_ang": {"H": [1.09, 1.09, 1.09], "S": [1.76]}, "height_over_the_clean_face's_outermost_heavy_atom_ang": 2.6, "binding_energy_eV": {"r²SCAN": 290.69, "HSE06": 290.75, "PBEsol": 290.63}, "shifts": [{"from": "free MeSO3H's C bonded to 3 H and S", "eV": {"r²SCAN": -1.45, "HSE06": -1.45, "PBEsol": -1.48}, "initial-state_part_in_r²SCAN_eV": -0.34, "final-state_part_in_r²SCAN_eV": -1.11}], "in_r²SCAN": {"bader_charge_without_and_with_the_hole_e": [-0.17, -1.18], "species'_gain_of_bader_electrons_with_the_hole": 0.13, "correction_for_the_hole's_images_already_included_eV": 2.93}}, {"line": "O 1s", "atom": "O4", "which_is": "O in CH3O3S, bonded to S", "atoms_like_it_with_itself": 1, "bond_lengths_ang": {"S": [1.44]}, "height_over_the_clean_face's_outermost_heavy_atom_ang": 1.6, "binding_energy_eV": {"r²SCAN": 536.83, "HSE06": 536.82, "PBEsol": 536.84}, "shifts": [{"from": "the substrate's own line", "eV": {"r²SCAN": 1.62, "HSE06": 1.62, "PBEsol": 1.5}, "initial-state_part_in_r²SCAN_eV": 0.23, "final-state_part_in_r²SCAN_eV": 1.39}, {"from": "free MeSO3H's O bonded to S", "eV": {"r²SCAN": -1.61, "HSE06": -1.63, "PBEsol": -1.68}, "initial-state_part_in_r²SCAN_eV": -0.24, "final-state_part_in_r²SCAN_eV": -1.37}], "in_r²SCAN": {"bader_charge_without_and_with_the_hole_e": [-1.35, -0.74], "species'_gain_of_bader_electrons_with_the_hole": 0.14, "correction_for_the_hole's_images_already_included_eV": 2.77}}, {"line": "Hf 4f7/2", "atom": "Hf5", "which_is": "surface Hf bonded to 6 O, and to O of the species", "atoms_like_it_with_itself": 2, "bond_lengths_ang": {"O": [2.06, 2.09, 2.11, 2.15, 2.2, 2.28], "species O": [2.22]}, "height_over_the_clean_face's_outermost_heavy_atom_ang": -1.8, "binding_energy_eV": {"r²SCAN": 21.46, "HSE06": 21.45, "PBEsol": 21.1}, "shifts": [{"from": "the substrate's own line", "eV": {"r²SCAN": 0.13, "HSE06": 0.14, "PBEsol": 0.13}, "initial-state_part_in_r²SCAN_eV": 0.06, "final-state_part_in_r²SCAN_eV": 0.07}], "in_r²SCAN": {"bader_charge_without_and_with_the_hole_e": [2.68, 2.83], "correction_for_the_hole's_images_already_included_eV": 2.32}}, {"line": "O 1s", "atom": "O6", "which_is": "surface O bonded to 2 H and Hf", "atoms_like_it_with_itself": 1, "bond_lengths_ang": {"H": [0.97, 1.0], "Hf": [2.26]}, "hydrogen_bonds": ["donated to O, 1.69 Å from the H"], "height_over_the_clean_face's_outermost_heavy_atom_ang": 0.1, "binding_energy_eV": {"r²SCAN": 538.65, "HSE06": 538.66, "PBEsol": 538.52}, "shifts": [{"from": "the substrate's own line", "eV": {"r²SCAN": 3.44, "HSE06": 3.47, "PBEsol": 3.17}, "initial-state_part_in_r²SCAN_eV": 1.6, "final-state_part_in_r²SCAN_eV": 1.84}], "in_r²SCAN": {"bader_charge_without_and_with_the_hole_e": [-1.36, null], "correction_for_the_hole's_images_already_included_eV": 2.51}}], "agreement_of_the_functionals": {"shifts_whose_sign_they_agree_on": 8, "shifts_whose_sign_they_disagree_on": 0, "their_mean_span": "0.10 eV, or 6% of the shifts' mean size"}, "clean_face's_top_atoms'_binding_energies_in_r²SCAN_eV": ["O bonded to H and Hf, 0.0 Å deep: 535.96", "Hf bonded to 7 O, 1.9 Å deep: 21.28", "Hf bonded to 7 O, 2.2 Å deep: 21.59", "O bonded to H and 2 Hf, 0.6 Å deep: 536.22", "O bonded to 3 Hf, 1.3 Å deep: 534.75", "O bonded to 3 Hf, 1.2 Å deep: 535.15", "Hf bonded to 6 O, 1.9 Å deep: 21.52", "O bonded to 4 Hf, 2.8 Å deep: 535.51", "O bonded to 3 Hf, 2.0 Å deep: 534.75", "O bonded to 3 Hf, 1.7 Å deep: 535.11", "O bonded to 3 Hf, 3.2 Å deep: 535.19"], "structure": {"about": "In Å, with z along the outward normal. The atoms with lines are numbered, and the rest of the species and the slab's nearest atoms follow.", "cell_ang": [[11.87, 0.0, 0.0], [-4.945, 11.033, 0.0], [0.0, 0.0, 24.0]], "atoms": ["O1 0.00 0.00 0.00", "S2 -0.23 1.34 0.62", "C3 0.84 1.33 2.01", "O4 -1.59 1.55 1.04", "Hf5 0.17 2.76 -2.41", "O6 -2.49 4.35 -0.52", "O 0.29 2.47 -0.21", "H 0.74 2.29 2.52", "H 1.85 1.18 1.63", "H 0.53 0.51 2.66", "H -1.64 4.09 -0.14", "H -3.04 3.52 -0.57", "O 0.23 2.54 -4.46", "O -1.12 1.18 -1.95", "O 2.20 3.32 -2.35", "O 1.28 0.92 -2.54", "O -0.32 4.85 -1.93", "Hf 0.02 -0.65 -2.14", "Hf -2.31 5.17 -2.63", "O -1.91 3.21 -3.24", "H 2.26 -0.77 -0.76", "O 3.07 0.90 -0.56", "O -4.29 4.60 -2.43", "O 1.80 -1.48 -1.25", "O -3.92 2.21 -1.18", "H 3.93 0.83 -0.13", "H -4.05 1.52 -0.52", "O -3.39 6.96 -2.30", "Hf 3.25 1.47 -2.50", "O -0.91 -2.61 -1.90", "Hf -1.52 3.33 -5.33", "Hf -2.86 1.18 -2.91"]}, "run_times": ["the ground state of a slab in VASP, in PBEsol and then r²SCAN and then HSE06, with its answer to a field (135 atoms): 2,958 s on 16 vCPUs (Intel Xeon).", "a core hole of a slab in VASP, in PBEsol and then r²SCAN and then HSE06, 6 runs (135 atoms): 1,542 to 3,466 s each on 16 vCPUs (AMD EPYC, Intel Xeon)."]}